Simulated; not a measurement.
{"series": "The ions of RuH2Fₙ, in the gas", "what_changes": "the number of F ligands, n", "about": "These values are gathered from the members' own records, and the series may have further members that aren't given here. A pair of members is compared in the methods that have both. The methods disagree on it if two put it in opposite orders, each by more than any stated margin, and it's otherwise too close to tell if one is within that margin. Signs are counted likewise. A percentage is null where the mean size is within the margin. Agreement between methods doesn't show that they're right.", "quantities": [{"quantity": "the vertical ionisation energy, in eV", "methods_and_checks": ["Single points in PySCF, in a triple-zeta basis with diffuse functions (quadruple zeta for CCSD(T)), on ωB97X-D3(BJ) structures, with a shared spin–orbit shift and, unless the value is vertical, zero-point energy. A member may never have been made. The check that follows covers only the members that are marked as within it. On 24 measured vertical ionisation energies of transition metals' compounds (d⁰ and d¹⁰ halides and oxides, metallocenes and two carbonyls), ωB97M-V is off by a mean of 0.22 eV (2.3%), which passes the limit of 5% that was set beforehand, as do its trends."], "members": [{"member": "RuH2", "ωB97M-V": 8.36, "PBE0-D3(BJ)": 8.32, "r²SCAN-D4": 8.37, "B2GP-PLYP-D3(BJ)": 8.35, "CCSD(T)": 8.29}, {"member": "RuH2F", "note": "The methods disagree on the spin of RuH2F: in CCSD(T) the quartet, at the anion's structure, is 0.06 eV below the relaxed doublet that is given, in electronic energy. One start of RuH2F rearranged or fell apart, and ended 0.3 eV lower in the search's def2-SVP. The values are for the intact form.", "ωB97M-V": 9.43, "PBE0-D3(BJ)": 9.28, "r²SCAN-D4": 9.14, "B2GP-PLYP-D3(BJ)": 9.31, "CCSD(T)": 9.28}, {"member": "RuH2F2", "ωB97M-V": 10.94, "PBE0-D3(BJ)": 10.77, "r²SCAN-D4": 10.53, "B2GP-PLYP-D3(BJ)": 10.85, "CCSD(T)": 10.88}], "agreement": {"margin": 0.05, "all methods": {"on_each_member's_sign": {"agree": 3, "disagree": 0}, "on_each_pair's_order": {"agree": 3, "disagree": 0}}, "PBE0-D3(BJ) against ωB97M-V": {"on_each_member's_sign": {"agree": 3, "disagree": 0}, "on_each_pair's_order": {"agree": 3, "disagree": 0}, "mean_difference": -0.12, "mean_absolute_difference_as_percent_of_the_mean_size": 1.3, "mean_absolute_difference_in_changes_between_members_as_percent_of_their_mean_size": 5.0}, "r²SCAN-D4 against ωB97M-V": {"on_each_member's_sign": {"agree": 3, "disagree": 0}, "on_each_pair's_order": {"agree": 3, "disagree": 0}, "mean_difference": -0.23, "mean_absolute_difference_as_percent_of_the_mean_size": 2.5, "mean_absolute_difference_in_changes_between_members_as_percent_of_their_mean_size": 16.3}, "B2GP-PLYP-D3(BJ) against ωB97M-V": {"on_each_member's_sign": {"agree": 3, "disagree": 0}, "on_each_pair's_order": {"agree": 3, "disagree": 0}, "mean_difference": -0.0733, "mean_absolute_difference_as_percent_of_the_mean_size": 0.8, "mean_absolute_difference_in_changes_between_members_as_percent_of_their_mean_size": 4.3}, "CCSD(T) against ωB97M-V": {"on_each_member's_sign": {"agree": 3, "disagree": 0}, "on_each_pair's_order": {"agree": 3, "disagree": 0}, "mean_difference": -0.0933, "mean_absolute_difference_as_percent_of_the_mean_size": 1.0, "mean_absolute_difference_in_changes_between_members_as_percent_of_their_mean_size": 3.5}}}, {"quantity": "the adiabatic ionisation energy, in eV", "methods_and_checks": ["Single points in PySCF, in a triple-zeta basis with diffuse functions (quadruple zeta for CCSD(T)), on ωB97X-D3(BJ) structures, with a shared spin–orbit shift and, unless the value is vertical, zero-point energy. A member may never have been made. Each ion has the lowest form that any start reached. Other isomers weren't searched for, and may lie lower. The check that follows covers only the members that are marked as within it. On 23 measured adiabatic ionisation energies of transition metals' compounds (small oxides, carbonyls, Cp compounds and three monofluorides), ωB97M-V is off by a mean of 0.22 eV (2.9%), which passes the limit of 5% that was set beforehand, as do its trends."], "members": [{"member": "RuH2", "note": "RuH2⁺ has 1 new H–H contact at a bonding distance (0.82 Å). So this value isn't comparable with an intact ion's.", "ωB97M-V": 7.32, "PBE0-D3(BJ)": 7.45, "r²SCAN-D4": 7.69, "B2GP-PLYP-D3(BJ)": 7.34, "CCSD(T)": 7.42}, {"member": "RuH2F", "note": "The methods disagree on the spin of RuH2F: in CCSD(T) the quartet, at the anion's structure, is 0.06 eV below the relaxed doublet that is given, in electronic energy. RuH2F⁺ has 1 new H–H contact at a bonding distance (0.77 Å). So this value isn't comparable with an intact ion's. One start of RuH2F rearranged or fell apart, and ended 0.3 eV lower in the search's def2-SVP. The values are for the intact form.", "ωB97M-V": 8.35, "PBE0-D3(BJ)": 8.28, "r²SCAN-D4": 8.45, "B2GP-PLYP-D3(BJ)": 8.18, "CCSD(T)": 8.24}, {"member": "RuH2F2", "note": "RuH2F2⁺ has 1 stretched or broken Ru–H bond (2.89 Å) and 1 new F–H contact at a bonding distance (0.94 Å). So this value isn't comparable with an intact ion's.", "ωB97M-V": 9.01, "PBE0-D3(BJ)": 9.06, "r²SCAN-D4": 9.33, "B2GP-PLYP-D3(BJ)": 9.06, "CCSD(T)": 9.05}], "agreement": {"margin": 0.05, "all methods": {"on_each_member's_sign": {"agree": 3, "disagree": 0}, "on_each_pair's_order": {"agree": 3, "disagree": 0}}, "PBE0-D3(BJ) against ωB97M-V": {"on_each_member's_sign": {"agree": 3, "disagree": 0}, "on_each_pair's_order": {"agree": 3, "disagree": 0}, "mean_difference": 0.0367, "mean_absolute_difference_as_percent_of_the_mean_size": 1.0, "mean_absolute_difference_in_changes_between_members_as_percent_of_their_mean_size": 11.8}, "r²SCAN-D4 against ωB97M-V": {"on_each_member's_sign": {"agree": 3, "disagree": 0}, "on_each_pair's_order": {"agree": 3, "disagree": 0}, "mean_difference": 0.263, "mean_absolute_difference_as_percent_of_the_mean_size": 3.2, "mean_absolute_difference_in_changes_between_members_as_percent_of_their_mean_size": 16.0}, "B2GP-PLYP-D3(BJ) against ωB97M-V": {"on_each_member's_sign": {"agree": 3, "disagree": 0}, "on_each_pair's_order": {"agree": 3, "disagree": 0}, "mean_difference": -0.0333, "mean_absolute_difference_as_percent_of_the_mean_size": 1.0, "mean_absolute_difference_in_changes_between_members_as_percent_of_their_mean_size": 13.0}, "CCSD(T) against ωB97M-V": {"on_each_member's_sign": {"agree": 3, "disagree": 0}, "on_each_pair's_order": {"agree": 3, "disagree": 0}, "mean_difference": 0.01, "mean_absolute_difference_as_percent_of_the_mean_size": 1.0, "mean_absolute_difference_in_changes_between_members_as_percent_of_their_mean_size": 12.4}}}, {"quantity": "the adiabatic electron affinity, in eV", "methods_and_checks": ["Single points in PySCF, in a triple-zeta basis with diffuse functions (quadruple zeta for CCSD(T)), on ωB97X-D3(BJ) structures, with a shared spin–orbit shift and, unless the value is vertical, zero-point energy. A member may never have been made. Each ion has the lowest form that any start reached. Other isomers weren't searched for, and may lie lower. The check that follows covers only the members that are marked as within it. On 36 measured adiabatic electron affinities of transition metals' compounds (mostly oxides and carbonyls, with only two halides), ωB97M-V is off by a mean of 0.20 eV (9.8%), which passes the limit of 12% that was set beforehand, as do its trends."], "members": [{"member": "RuH2", "ωB97M-V": 1.06, "PBE0-D3(BJ)": 0.87, "r²SCAN-D4": 0.85, "B2GP-PLYP-D3(BJ)": 0.98, "CCSD(T)": 1.07}, {"member": "RuH2F", "note": "The methods disagree on the spin of RuH2F: in CCSD(T) the quartet, at the anion's structure, is 0.06 eV below the relaxed doublet that is given, in electronic energy. One start of RuH2F rearranged or fell apart, and ended 0.3 eV lower in the search's def2-SVP. The values are for the intact form.", "ωB97M-V": 2.07, "PBE0-D3(BJ)": 2.01, "r²SCAN-D4": 2.02, "B2GP-PLYP-D3(BJ)": 2.17, "CCSD(T)": 2.19}, {"member": "RuH2F2", "ωB97M-V": 2.09, "PBE0-D3(BJ)": 1.86, "r²SCAN-D4": 1.71, "B2GP-PLYP-D3(BJ)": 1.94, "CCSD(T)": 1.98}], "agreement": {"margin": 0.05, "all methods": {"on_each_member's_sign": {"agree": 3, "disagree": 0}, "on_each_pair's_order": {"agree": 2, "disagree": 0, "too_close_to_tell": 1}}, "PBE0-D3(BJ) against ωB97M-V": {"on_each_member's_sign": {"agree": 3, "disagree": 0}, "on_each_pair's_order": {"agree": 2, "disagree": 0, "too_close_to_tell": 1}, "mean_difference": -0.16, "mean_absolute_difference_as_percent_of_the_mean_size": 9.2, "mean_absolute_difference_in_changes_between_members_as_percent_of_their_mean_size": 16.5}, "r²SCAN-D4 against ωB97M-V": {"on_each_member's_sign": {"agree": 3, "disagree": 0}, "on_each_pair's_order": {"agree": 2, "disagree": 0, "too_close_to_tell": 1}, "mean_difference": -0.213, "mean_absolute_difference_as_percent_of_the_mean_size": 12.3, "mean_absolute_difference_in_changes_between_members_as_percent_of_their_mean_size": 32.0}, "B2GP-PLYP-D3(BJ) against ωB97M-V": {"on_each_member's_sign": {"agree": 3, "disagree": 0}, "on_each_pair's_order": {"agree": 2, "disagree": 0, "too_close_to_tell": 1}, "mean_difference": -0.0433, "mean_absolute_difference_as_percent_of_the_mean_size": 6.3, "mean_absolute_difference_in_changes_between_members_as_percent_of_their_mean_size": 24.3}, "CCSD(T) against ωB97M-V": {"on_each_member's_sign": {"agree": 3, "disagree": 0}, "on_each_pair's_order": {"agree": 2, "disagree": 0, "too_close_to_tell": 1}, "mean_difference": 0.00667, "mean_absolute_difference_as_percent_of_the_mean_size": 4.6, "mean_absolute_difference_in_changes_between_members_as_percent_of_their_mean_size": 22.3}}}, {"quantity": "the peak of the total cross section for ionisation by electrons, in Å²", "methods_and_checks": ["The binary-encounter-Bethe (BEB) model, on PySCF's Hartree–Fock orbitals with its threshold moved to DFT's ionisation energy, or on G₀W₀'s levels from ωB97X-D3(BJ). Both have core potentials beyond Ne. On 1 measured peak cross section of a transition metal's compound, BEB on Hartree–Fock's levels is off by 0.30 Å² (2.0%), but that is too few to judge."], "members": [{"member": "RuH2", "BEB on Hartree–Fock's levels": 7.44, "BEB on G₀W₀'s levels": 8.46}, {"member": "RuH2F", "note": "The methods disagree on the spin of RuH2F: in CCSD(T) the quartet, at the anion's structure, is 0.06 eV below the relaxed doublet that is given, in electronic energy. One start of RuH2F rearranged or fell apart, and ended 0.3 eV lower in the search's def2-SVP. The values are for the intact form.", "BEB on Hartree–Fock's levels": 6.8, "BEB on G₀W₀'s levels": 8.31}, {"member": "RuH2F2", "BEB on Hartree–Fock's levels": 6.9, "BEB on G₀W₀'s levels": 8.51}], "agreement": {"BEB on G₀W₀'s levels against BEB on Hartree–Fock's levels": {"on_each_member's_sign": {"agree": 3, "disagree": 0}, "on_each_pair's_order": {"agree": 2, "disagree": 1}, "mean_difference": 1.38, "mean_absolute_difference_as_percent_of_the_mean_size": 19.6, "mean_absolute_difference_in_changes_between_members_as_percent_of_their_mean_size": 92.2}}}, {"quantity": "the mean static electronic polarisability, in Å³", "methods_and_checks": ["ωB97M-V without its VV10 term, in PySCF, with all electrons in x2c-TZVPPall and diffuse functions. The polarisability is the electronic part alone, from the dipole in small static fields. The check that follows covers only the members that are marked as within it. On 16 measured polarisabilities (of hydrides, halides, three metallocenes and OsO4), ωB97M-V is off by a mean of 0.31 Å³ (3.6%), which passes the limit of 6% that was set beforehand, as do its trends."], "members": [{"member": "RuH2", "ωB97M-V": 6.13}, {"member": "RuH2F", "note": "The methods disagree on the spin of RuH2F: in CCSD(T) the quartet, at the anion's structure, is 0.06 eV below the relaxed doublet that is given, in electronic energy. One start of RuH2F rearranged or fell apart, and ended 0.3 eV lower in the search's def2-SVP. The values are for the intact form.", "ωB97M-V": 5.75}, {"member": "RuH2F2", "ωB97M-V": 5.61}]}]}